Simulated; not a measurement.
{"formula": "WS2", "space_group": "R3m", "property": "point defect", "of": {"defect": "F on S's site", "site": ["S", "3a", 0, 0, 0.4168]}, "method": {"name": "r²SCAN+rVV10 supercell at one k-point, searched from several starting structures in PBEsol, corrected for its size, and set against HSE06's band edges", "program": "VASP 6.6.1, with our DFT code for the band edges and the permittivity, and pydefect 0.10.1 for the correction", "known_error": "Twenty donors' levels were 0.15 eV from measured ones on average, but the seven deeper than 0.1 eV were 0.4 off and the worst 1.4; formation energies were 0.5 eV off for Schottky and Frenkel pairs, nearly all in halides, and a like calculation of neutral oxygen vacancies was 0.8 eV off."}, "notes": ["Charges from +1 to −3 were calculated, in a supercell of 48 atoms whose images lie 9.6 Å apart. There, at one mean-value k-point, away from Γ, VASP relaxed 15 defect structures with PBEsol, and then, with r²SCAN+rVV10, the best at each charge that the defect held. A relaxation stops, often at its first step in the second functional, once it is predicted to gain under 4 meV more in the first or 8 meV in the second, and that gain is counted. One that runs out of steps may have up to 50 meV left. The size correction (after Kumagai and Oba) uses a static permittivity of 5.5 to 13.4 by axis. Of two sites it is on the one that is lowest at a charge of +1, by 0.00 eV in PBEsol. Its other charges were started only there, and on another site its levels may differ.", "F₂ is taken as no richer than at 1000 K and 1 bar, and all else is at 0 K.", "The remaining notes are on the crystal's structure and ground state.", "The gap in r²SCAN+rVV10 is typically 20 to 30% too narrow, by our tests.", "With spin–orbit coupling a gap in r²SCAN+rVV10 is usually too narrow, so it needn't be nearer the real one than the gap without."], "values": {"host_band_gap_eV": 1.61, "stable_charges": [1, 0, -1], "transition_levels": [{"charges": "+1/0", "above_valence_band_eV": 0.79, "below_conduction_band_eV": 0.82}, {"charges": "0/-1", "above_valence_band_eV": 1.25, "below_conduction_band_eV": 0.36}], "formation_energy_with_fermi_level_at_valence_band_top_eV": {"+1": 1.03, "0": 1.82, "-1": 3.07, "-2": 5.0, "-3": 7.08}, "formation_energy_with_fermi_level_in_mid_gap_eV": 1.82, "growth_for_these_energies": {"favours_the_defect": "most", "chemical_potentials_from_elements_at_0_K_eV": {"F": -3.39, "S": -1.37}, "in_equilibrium_with": ["elemental W", "solid WF₆ from the Materials Project"]}, "unpaired_electrons": {"+1": 0, "0": 1, "-1": 0}, "capture_of_a_carrier": {"charge_before": 1, "captures": "electron", "zero_phonon_line_eV": 0.82, "relaxation_energy_eV": 0.35, "mean_phonon_energy_meV": 23, "huang_rhys_factor": 15.5, "classical_barrier_to_nonradiative_capture_eV": 0.15, "emission_peak_if_radiative_eV": 0.46, "emission_width_at_300_K_eV": 0.33}}, "structure": {"cell": {"a": 3.172, "c": 18.714}, "sites": [["W", "3a", 0, 0, 0], ["S", "3a", 0, 0, 0.2499], ["S", "3a", 0, 0, 0.4168]], "relaxed_in": "r²SCAN+rVV10", "starting_structure": "a measured one from the Crystallography Open Database"}, "ground_state": {"method": "r²SCAN+rVV10", "program": "our DFT code", "energy_above_hull_meV_per_atom": 0, "magnetic_order": "none"}, "notes_on_the_results": {"notes": ["Aligned by the mean electrostatic potential, HSE06's valence-band top lies 0.23 eV below r²SCAN+rVV10's, and its conduction-band bottom 0.19 eV above r²SCAN+rVV10's, whose gap is 1.18 eV with the supercell's settings. These values leave out spin–orbit coupling, which narrows the ground state's gap by 0.13 eV. Unless it is said below, a deep level stays put while those edges move, so its depth changes by that edge's shift.", "At a charge of +1, it has 3 W at 2.22 Å, where S had 3 W at 2.41 Å, and lies 0.3 Å off the site. At a charge of 0, with one unpaired electron and 66% of the atoms' spin on one W, it has 2 W at 2.16 Å, where S had 3 W at 2.41 Å, and lies 0.4 Å off the site. At a charge of −1, it has 2 W at 2.18 Å, where S had 3 W at 2.41 Å, and lies 0.5 Å off the site.", "At a charge of +1 the defect can capture an electron from the conduction-band bottom, which frees 0.82 eV. The atoms then move, by 2.9 amu^½ Å in mass-weighted distance, and give 0.35 eV to phonons, so the emission peaks at 0.46 eV. By the forces that set off that motion, the phonons' mean energy is 23 meV, and so the Huang–Rhys factor is 16. That makes the band 0.21 eV wide at half its height in the cold, and 0.33 eV at 300 K. The two states' parabolas cross 0.15 eV up, which is the classical barrier to capture without light. Any error in HSE06's gap passes into these energies. Stiff modes rule the phonons' mean energy, so the Huang–Rhys factor is a lower bound. In our tests in GaN, this method's emission peaks were 0.15 to 0.9 eV too low.", "At a charge of −2 and −3, where it isn't stable, the last carriers may be the band's own, which only so small a cell holds near the defect. The size correction reaches 1.8 eV, so the energy at a charge of −3 is less sure. Only the nearest neighbours are listed, so longer bonds may be left out."]}, "run_times": {"this_property": ["Our DFT code, r²SCAN single point, 2 runs (3 atoms): 2 s (196 k-points) and 3 s (722 k-points) on 4 vCPUs (AMD EPYC).", "Our DFT code, r²SCAN single point with band energies, 3 runs (3 atoms): from 3 s (196 k-points, bands at 37 k-points) to 4 s (196 k-points, bands at 151 k-points) on 4 vCPUs (AMD EPYC), summing to 10 s.", "Our DFT code, HSE06 single point with band energies (3 atoms, 432 k-points, bands at 2 k-points): 15 s on 16 vCPUs (AMD EPYC).", "Our DFT code, r²SCAN DFPT Γ-point phonons, permittivity and Born charges with their ground state (3 atoms, 338 k-points, further k-points of its own for the field's response): 11 s on 4 vCPUs (AMD EPYC).", "pydefect, finite-size charge corrections, 17 runs: 1 to 2 s each on 4 vCPUs (AMD EPYC), summing to 33 s.", "Its runs, timed or not, include those on the perfect crystal, and any on an element, but not those behind its hull of competing phases."]}}